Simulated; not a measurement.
{"formula": "Y6C2O", "space_group": "C2/m", "property": "one free layer's structure and bands, and the energy to peel it off the crystal", "method": {"name": "r²SCAN+rVV10", "program": "dft", "known_error": "Layers with moments or a Hubbard U are all but untested against measurement, and in our tests of r²SCAN+rVV10 on others its exfoliation energies lay within the wide scatter of measurements for three crystals and 35% under the one measurement for a fourth, and of gapless layers only graphene has been compared, whose work function it put 0.3 eV too low."}, "notes": ["The layer's values leave out spin–orbit coupling.", "r²SCAN can give a metal moments that the real one lacks, so the layer's may be false, and so may the bands that it has with them.", "The layer was relaxed with about 14 Å of vacuum between its images, keeping its symmetry, and wasn't tested for distortions or unstable vibrations. Its cell is converged to about 0.3% by its stress, with any steps made between relaxations in fixed cells.", "The space group and the ground state are the bulk crystal's, as are the sizes of the errors in the later notes, though their warnings about the method hold for the layer too."], "caution": "Some of these results are doubtful; see the notes after them.", "values": {"exfoliation_energy_meV_per_Å2": 123.3, "exfoliation_energy_meV_per_atom": 451, "exfoliation_energy_from_a_better_stacking_meV_per_Å2": 124.1, "layer_band_gap_eV": 0.0, "layer_states_at_fermi_level_per_eV_per_atom": 0.45, "layer_work_function_eV": 3.73, "layer_magnetic_order": "ferromagnetic", "layer_net_moment_μB_per_formula_unit": 3.34, "layer_thickness_between_outermost_nuclei_Å": 2.84, "layer_strain_when_freed_percent": -1.1, "layer_spacing_in_the_crystal_Å": 5.95, "shortest_contact_between_layers_Å": 3.81}, "structure": {"free_layer": {"layer_group_in_its_standard_setting": "c2/m11", "cell": {"a": 3.536, "b": 9.28, "gamma": 100.98}, "columns": ["element", "x", "y", "height_Å", "moment_within_its_sphere_μB"], "atoms": [["Y", 0.8885, 0.777, -1.421, 0.03], ["Y", 0.2196, 0.4392, -1.344, 0.2], ["Y", 0.5575, 0.1149, -1.321, 0.1], ["Y", 0.4425, 0.8851, 1.321, 0.1], ["Y", 0.7804, 0.5608, 1.344, 0.2], ["Y", 0.1115, 0.223, 1.421, 0.03], ["C", 0.3376, 0.6752, -0.065, -0.03], ["C", 0.6624, 0.3248, 0.065, -0.03], ["O", 0.0, 0.0, 0.0, 0.02]], "relaxed_in": "r²SCAN+rVV10"}, "bulk_crystal": {"cell": {"a": 15.654, "b": 3.576, "c": 7.243, "beta": 104.73}, "sites": [["Y", "4i", 0.1617, 0, 0.0953], ["Y", "4i", 0.17, 0, 0.5692], ["Y", "4i", 0.4954, 0, 0.7616], ["C", "4i", 0.3372, 0, 0.6737], ["O", "2a", 0, 0, 0]], "relaxed_in": "r²SCAN+rVV10", "starting_structure": "a calculated one from the Alexandria database"}}, "ground_state": {"method": "r²SCAN+rVV10", "program": "dft", "energy_above_hull_meV_per_atom": 54, "magnetic_order": "none"}, "notes_on_the_results": {"notes": ["By an estimate from runs of rigid layers, the crystal would gain 0.8 meV/Å² by sliding its layers to another stacking.", "Unlike the crystal, the free layer has moments, from a start with parallel spins, which alone was tried.", "The shortest contact between the crystal's layers is Y–Y, which may be partly a chemical bond, unlike those in the van der Waals crystals of our tests."]}, "run_times": {"this_property": ["r²SCAN+rVV10 single point, 12 runs (9 atoms): from 11 s (96 k-points, cell with vacuum) to 33 s (96 k-points, spin-polarised, cell with vacuum) on 16 vCPUs (AMD EPYC), summing to 4.9 min.", "r²SCAN+rVV10 relaxation in a fixed cell, 4 runs (9 atoms, 96 k-points, spin-polarised, cell with vacuum): from 30 s (4 steps) to 38 s (5 steps) on 16 vCPUs (AMD EPYC), summing to 2.3 min.", "r²SCAN+rVV10 single point with band energies (9 atoms, 96 k-points, bands at 114 k-points, spin-polarised, cell with vacuum): 25 s on 16 vCPUs (AMD EPYC).", "Together these used 2.0 vCPU-hours."]}}